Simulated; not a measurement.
{"formula": "LiPaU2S4", "space_group": "P2/m", "property": "magnetic ground state among collinear orders", "method": {"name": "r²SCAN", "program": "dft", "known_error": "On compounds of Ce, Yb and the actinides in our tests, it told rightly whether a magnet has a net moment or is an antiferromagnet in 29 of 41, and gave moments to 30 of 43 that have no magnetic order. Its competing phases and elements may have used any of our builds. Put on one zero, their energies agreed within 0.13 meV per atom in nine of ten, but about one magnetic run in fifty ended in another state."}, "notes": ["The moments are spins alone, and a site's is that within a sphere whose radius is about 0.4 of its atom's shortest bond.", "A label such as U1 counts that element's sites, in the structure's order.", "The values with spin–orbit coupling rest on a further run, with no atom moved and the spins started along c. All the others leave it out. A small change in an actinide's spin doesn't show that the coupling matters little.", "Few compounds of Pa have been made, so a missing competing phase is likelier than usual.", "A partly filled 5f shell has several states in r²SCAN, and a calculation can end in one that is up to 0.1 eV per atom above the lowest, with another gap and another ranking of the magnetic orders. In our tests, r²SCAN's volumes for metals with moments on uranium, plutonium or americium ran from 6% too small to 15% too large.", "The moments on protactinium and uranium are the spins alone, without the orbital moment, which opposes the spin and is usually as large or larger. The real moments on protactinium and uranium, and their order, may be quite different, and in many such metals they vanish.", "DFT can miss strong correlation in the 5f bands of protactinium and uranium, so the real states at the Fermi level may be quite different.", "r²SCAN can give a metal moments that are too large, or that the real one lacks, and can choose the wrong order."], "caution": "Some of these results are doubtful; see the notes after them.", "values": {"magnetic_order": "antiferromagnetic", "kind_of_order_is_decided_in_this_method": false, "net_moment_μB_per_formula_unit": 0.0, "site_moments_μB": {"Pa": [0.71, -0.71, 0.37, -0.37], "U1": [2.31, -2.31], "U2": [2.4, -2.4], "S2": 0.0}, "with_spin_orbit": {"sizes_of_spin_moments_μB": {"Pa": {"from": 0.12, "to": 0.51}, "U": 2.16}}, "without_it_on_the_same_k_points": {"sizes_of_spin_moments_μB": {"Pa": {"from": 0.25, "to": 0.66}, "U": 2.35}}, "list_of_orders": [{"order": "spins opposed in all of the U1–U1 pairs at 3.82 Å, none of the Pa–U2 pairs at 3.89 Å, half of the U1–U2 pairs at 3.93 Å, half of the Pa–U1 pairs at 5.53 Å, none of the U1–U1 pairs at 6.77 Å and none of the Pa–Pa pairs at 6.88 Å (0.8 μB on Pa)", "energy_meV_per_magnetic_atom": -3.9}, {"order": "parallel spins (0.8 μB on Pa)", "energy_meV_per_magnetic_atom": 0}, {"order": "the ground state's order (spins opposed in all of the U1–U1 pairs at 3.82 Å, none of the Pa–U2 pairs at 3.89 Å, half of the U1–U2 pairs at 3.93 Å, half of the Pa–U1 pairs at 5.53 Å, all of the U1–U1 pairs at 6.77 Å and all of the Pa–Pa pairs at 6.88 Å)", "energy_meV_per_magnetic_atom": 0.2}, {"order": "spins opposed in none of the U1–U1 pairs at 3.82 Å, none of the Pa–U2 pairs at 3.89 Å, all of the U1–U2 pairs at 3.93 Å, all of the Pa–U1 pairs at 5.53 Å, none of the U1–U1 pairs at 6.77 Å and none of the Pa–Pa pairs at 6.88 Å (0.8 μB on Pa)", "energy_meV_per_magnetic_atom": 1.3}]}, "structure": {"cell": {"a": 6.843, "b": 3.908, "c": 6.689, "beta": 109.65}, "sites": [["Li", "1a", 0, 0, 0], ["Pa", "1e", 0.5, 0.5, 0], ["U", "1f", 0, 0.5, 0.5], ["U", "1g", 0.5, 0, 0.5], ["S", "2m", 0.2455, 0, 0.7601], ["S", "2n", 0.24, 0.5, 0.236]], "relaxed_in": "r²SCAN", "starting_structure": "a calculated one from the Alexandria database"}, "ground_state": {"method": "r²SCAN", "program": "dft", "energy_above_hull_meV_per_atom": 38}, "notes_on_the_results": {"notes": ["By their coarse meshes of k-points, the list's energies can be several meV off.", "The magnetic order is undecided, since the lowest states are too close to rank with confidence. One of them has a net moment of 4.2 μB per formula unit, and the values are for another. Spins are parallel out to 3.87 Å, and opposed in half of the Pa–U1 pairs at 3.90 Å and in none of the Pa–Pa pairs at 3.91 Å. The pairs that S bridges at over 140° are Pa–S–U at 5.52 Å (176 to 177°), half opposed.", "This is the lowest state found from 28 collinear starts. The list's distances and energies, per Pa or U atom, are from rougher runs with fewer k-points, on the structure relaxed from parallel spins. With the two compared states relaxed and with the full k-points, this state lies 8.3 meV per Pa or U atom below parallel spins. The order that is lowest in the list ends 1.6 meV per Pa or U atom above this one. The list leaves out further states, from +1.6 up."]}}